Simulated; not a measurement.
{"formula": "V2NiPd", "space_group": "P4/mmm", "property": "electric field gradients and quadrupole couplings", "method": {"name": "r²SCAN", "program": "our DFT code", "known_error": "In our tests on 74 crystals, none a known magnet or with a U, 83 quadrupole couplings lay typically 10% from the measured ones, but small ones can be far off, and in four salts with nearly degenerate d orbitals Fe's Mössbauer splittings were mostly 1.6 to 3 times too large."}, "notes": ["The gradients are for atoms at rest. Vzz is the tensor's principal value of largest size. A coupling is the size of eQVzz/h, for the isotope's tabulated quadrupole moment Q (Stone, IAEA, INDC(NDS)-0833, 2021).", "The gradient at Pd is what is left of large parts that cancel. In our repeats of gradients over 0.3 × 10²¹ V/m² that passed our other checks, our DFT code's and VASP's sizes differed by over a quarter at 3 of 36 sites of Pd and 12 of 55 of Pt.", "The gradient at Ni is less sure than the known error says. In our repeats of gradients over 0.3 × 10²¹ V/m² that passed our other checks, our DFT code's and VASP's sizes differed by over a quarter at 17 of 48 sites of Ni and 12 of 44 of Ir, against 4% of all others.", "The gradients are those of the magnetic state, whose order, uneven filling of the orbitals or slight distortion can give a site a gradient or an asymmetry that the structure's symmetry forbids. Where it makes a site's atoms differ, the largest is given. An NQR line leaves out the hyperfine field of that order, which would split it.", "The remaining notes are on the crystal's structure and ground state.", "r²SCAN can give a metal moments that are too large, or that the real one lacks, and can choose the wrong order."], "caution": "Some of these results are doubtful; see the notes after them.", "structure": {"cell": {"a": 2.634, "c": 7.485}, "sites": [["V", "2g", 0, 0, 0.2341], ["Ni", "1c", 0.5, 0.5, 0], ["Pd", "1d", 0.5, 0.5, 0.5]], "relaxed_in": "r²SCAN", "starting_structure": "a calculated one from the Alexandria database"}, "values": {"sites": {"V": {"Vzz_1e21_V_per_m2": 2.25, "asymmetry": 0.0, "Vzz_axis": "along c", "isotope": "51V", "quadrupole_coupling_size_MHz": 2.83, "highest_NQR_line_MHz": 0.605}, "Ni": {"Vzz_1e21_V_per_m2": -0.86, "asymmetry": 0.0, "isotope": "61Ni", "quadrupole_coupling_size_MHz": 3.38, "highest_NQR_line_MHz": 1.69}, "Pd": {"Vzz_1e21_V_per_m2": 3.65, "asymmetry": 0.0, "isotope": "105Pd", "quadrupole_coupling_size_MHz": 58.3, "highest_NQR_line_MHz": 17.5}}}, "ground_state": {"method": "r²SCAN", "program": "our DFT code", "energy_above_hull_meV_per_atom": 64, "magnetic_order": "antiferromagnetic"}, "notes_on_the_results": {"notes": ["By Löwdin's projections, V's d orbitals hold 3.94 electrons, and dxy + dx²−y² − (dxz + dyz)/2 − dz² is +0.29, with z along the axis of Vzz. These counts move charge from anions to cations, so they compare only between sites with like neighbours, and to about 0.03 electron. A positive imbalance makes Vzz more positive, but uneven p orbitals, which aren't counted, often outweigh it.", "At Ni and Pd, a coarser mesh of k-points may change the gradient by up to a quarter, or by 0.04 × 10²¹ V/m² where it is small."]}, "run_times": {"this_property": ["Our DFT code, r²SCAN single point with electric field gradients, 2 runs (8 atoms, spin-polarised): 22 s (1,728 k-points) and 45 s (3,872 k-points) on 16 vCPUs (AMD EPYC).", "Our DFT code, r²SCAN single point (8 atoms, 1,944 k-points, spin-polarised): 35 s on 16 vCPUs (AMD EPYC).", "Together these used 27 vCPU-minutes."]}}